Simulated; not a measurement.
{"formula": "Na3SmBr6", "space_group": "R-3", "property": "point defect", "of": {"defect": "Zr on Sm's site"}, "method": {"name": "r²SCAN+rVV10 supercell at one k-point, searched from several starting structures in PBEsol, corrected for its size, and set against HSE06's band edges", "program": "VASP 6.6.1, with our DFT code for the band edges and the permittivity, and pydefect 0.10.1 for the correction"}, "notes": ["Charges from +1 to −3 were calculated, in a supercell of 50 atoms whose images lie 10.8 Å apart. There, at one mean-value k-point, away from Γ, VASP relaxed 20 defect structures with PBEsol, and then, with r²SCAN+rVV10, the best at each charge that the defect held. A relaxation stops, often at its first step in the second functional, once it is predicted to gain under 4 meV more in the first or 8 meV in the second, and that gain is counted. One that runs out of steps may have up to 50 meV left. The size correction (after Kumagai and Oba) uses a static permittivity of 5.7 to 7.9 by axis.", "Where Zr has a partly filled d or f shell, its levels are less sure, since r²SCAN misplaces such a shell.", "Each charge's spin was chosen at a k-point that splits degenerate levels, and in PBEsol unless another came close there, so a higher one may be the true one. Only the nearest neighbours are listed, so longer bonds may be left out. HSE06 often makes so wide a gap too narrow, by a few tenths of an eV or, in the widest, by over 2 eV, so levels may lie further from one edge or both than is given, and one just inside the true gap may be missed. The edges' error also passes into the formation energies of charged states, and of those with a shallow or localised carrier.", "The remaining notes are on the crystal's structure and ground state.", "Sm is calculated as trivalent, with its 4f electrons held in the core, so their moment and levels are left out. Its PAW file is pslibrary's, regenerated with an added f projector that was set by agreement with VASP.", "Sm's empty 4f level may really lie below the conduction band, and narrow the gap.", "The gap in r²SCAN+rVV10 is usually too narrow, unless a real 4f level lies inside it."], "caution": "Some of these results are doubtful; see the notes after them.", "values": {"host_band_gap_eV": 5.59, "stable_charges": [1, 0, -1], "transition_levels": [{"charges": "+1/0", "above_valence_band_eV": 3.31, "below_conduction_band_eV": 2.28}, {"charges": "0/-1", "above_valence_band_eV": 4.77, "below_conduction_band_eV": 0.82}], "formation_energy_with_fermi_level_at_valence_band_top_eV": {"+1": -2.91, "0": 0.4, "-1": 5.17}, "formation_energy_with_fermi_level_in_mid_gap_eV": -0.11, "growth_for_these_energies": {"favours_the_defect": "most", "chemical_potentials_from_elements_at_0_K_eV": {"Zr": -0.95, "Sm": -3.27}, "in_equilibrium_with": ["the phases into which the crystal would decompose, in its place", "solid SmBr₃ from the Materials Project", "solid ZrBr₃"]}, "unpaired_electrons_outside_4f_shells": {"+1": 0, "0": 1, "-1": 2}, "capture_of_a_carrier": {"charge_before": 0, "captures": "hole", "zero_phonon_line_eV": 3.31, "relaxation_energy_eV": 0.67, "mean_phonon_energy_meV": 22, "huang_rhys_factor": 30.0, "classical_barrier_to_nonradiative_capture_eV": 2.6, "emission_peak_if_radiative_eV": 2.64, "emission_width_at_300_K_eV": 0.45}}, "structure": {"cell": {"a": 7.297, "c": 20.157}, "sites": [["Na", "3a", 0, 0, 0], ["Na", "6c", 0, 0, 0.3116], ["Sm", "3b", 0, 0, 0.5], ["Br", "18f", 0.0137, 0.3646, 0.252]], "relaxed_in": "r²SCAN+rVV10", "starting_structure": "a calculated one from the Open Quantum Materials Database"}, "ground_state": {"method": "r²SCAN+rVV10", "program": "our DFT code", "energy_above_hull_meV_per_atom": 38, "magnetic_order_without_4f_moments": "none"}, "notes_on_the_results": {"notes": ["Aligned by the mean electrostatic potential, HSE06's valence-band top lies 0.45 eV below r²SCAN+rVV10's, and its conduction-band bottom 0.29 eV above r²SCAN+rVV10's, whose gap is 4.85 eV with the supercell's settings. The 4f electrons of Sm are held in the core, so any band edge, level or trapping that they would bring is left out. Unless it is said below, a deep level stays put while those edges move, so its depth changes by that edge's shift.", "At a charge of +1, it has 6 Br at 2.65 Å, where Sm had 6 Br at 2.85 Å. At a charge of 0, with one unpaired electron and 96% of the atoms' spin on one Zr, it has 6 Br at 2.71 to 2.74 Å, where Sm had 6 Br at 2.85 Å. At a charge of −1, with two unpaired electrons and 96% of the atoms' spin on one Zr, it has 6 Br at 2.84 Å, where Sm had 6 Br at 2.85 Å.", "The competing phases have Sm only as trivalent, so a real phase with another valence could raise the defect's least cost. These energies put the crystal 38 meV per atom above its competing phases of other formulas, so it is taken as level with them, which narrows the chemical potentials' range or fixes them.", "At a charge of 0 the defect can capture a hole from the valence-band top, which frees 3.31 eV. The atoms then move, by 3.2 amu^½ Å in mass-weighted distance, and give 0.67 eV to phonons, so the emission peaks at 2.64 eV. Of that relaxation, 0.32 eV is the correction for the cell's size, mostly for the ions' polarisation beyond it. The motion and its forces are only those within the cell. By the forces that set off that motion, the phonons' mean energy is 22 meV, and so the Huang–Rhys factor is 30. That makes the band 0.29 eV wide at half its height in the cold, and 0.45 eV at 300 K. The two states' parabolas cross 2.6 eV up, which is the classical barrier to capture without light. Any error in HSE06's gap passes into these energies. Stiff modes rule the phonons' mean energy, so the Huang–Rhys factor is a lower bound. The hole is taken from its band's edge, though by this method it first traps itself in this crystal, by 0.85 eV, which would lower the zero-phonon line by as much. In our tests in GaN, this method's emission peaks were 0.15 to 0.9 eV too low.", "Br₂ is taken as no richer than at 1000 K and 1 bar, and all else is at 0 K. With the Fermi level less than 2.91 eV above the valence-band top, or less than 0.42 eV below the conduction-band bottom, its energy is below zero, so it would form until it had pushed the Fermi level back.", "The remaining notes are on the crystal's structure and ground state.", "Another structure of this formula, one built by analogy with a form of Na₃GdBr₆, in space group R3, lies 13 meV per atom below the crystal."], "on_the_method": {"known_error": "Twenty donors' levels were 0.15 eV from measured ones on average, but the seven deeper than 0.1 eV were 0.4 off and the worst 1.4; formation energies were 0.5 eV off for Schottky and Frenkel pairs, nearly all in halides, and a like calculation of neutral oxygen vacancies was 0.8 eV off."}}, "run_times": {"this_property": ["Our DFT code, r²SCAN single point, 2 runs (10 atoms): 8 s (50 k-points) and 13 s (5×5×5 k-mesh) on 4 vCPUs (Intel Xeon).", "Our DFT code, r²SCAN single point with band energies, 4 runs (10 atoms): from 11 s (50 k-points, bands at 19 k-points) to 15 s (50 k-points, bands at 47 k-points) on 4 vCPUs (Intel Xeon), summing to 52 s.", "Our DFT code, HSE06 single point with band energies (10 atoms, 16 k-points, bands at 4 k-points): 45 s on 16 vCPUs (Intel Xeon).", "Our DFT code, r²SCAN DFPT Γ-point phonons, permittivity and Born charges with their ground state (10 atoms, 50 k-points, 72-point k-mesh for the field's response in a reduced basis, 256-point k-mesh for the sum of the electric susceptibility): 3.4 min on 16 vCPUs (Intel Xeon).", "pydefect, finite-size charge corrections, 23 runs: 2 to 3 s each on 4 vCPUs, summing to 53 s.", "Its runs, timed or not, include those on the perfect crystal, and any on an element, but not those behind its hull of competing phases."]}}